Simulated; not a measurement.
{"formula": "BaRh2Si9", "space_group": "C2/c", "property": "point defect", "of": {"defect": "P on Si's site", "site": ["Si", "4e", 0, 0.7504, 0.25]}, "method": {"name": "r²SCAN supercell at one k-point, searched from several starting structures in PBEsol, corrected for its size, and set against HSE06's band edges", "program": "VASP 6.6.1, with our DFT code for the band edges and the permittivity, and pydefect 0.10.1 for the correction"}, "notes": ["Only the nearest neighbours are listed, so longer bonds may be left out.", "The remaining notes are on the crystal's structure and ground state.", "In an intermetallic compound, boride, carbide or silicide of a transition metal, the gap in r²SCAN can be too wide as well as too narrow."], "structure": {"cell": {"a": 6.235, "b": 21.366, "c": 6.249, "beta": 90.36}, "sites": [["Ba", "4e", 0, 0.1869, 0.25], ["Rh", "4e", 0, 0.569, 0.25], ["Rh", "4e", 0, 0.9318, 0.25], ["Si", "4e", 0, 0.7504, 0.25], ["Si", "8f", 0.0006, 0.3402, 0.5248], ["Si", "8f", 0.1264, 0.0435, 0.1113], ["Si", "8f", 0.128, 0.4555, 0.3889], ["Si", "8f", 0.2267, 0.159, 0.7528]], "relaxed_in": "r²SCAN", "starting_structure": "a calculated one from the Materials Project"}, "values": {"host_band_gap_eV": 0.34, "stable_charges": [1, 0], "further_charges_may_be_stable": true, "transition_levels": [{"charges": "+1/0", "above_valence_band_eV": 0.33, "below_conduction_band_eV": 0.01, "kind": "shallow donor"}], "formation_energy_with_fermi_level_at_valence_band_top_eV": {"+1": 0.49, "0": 0.82}, "formation_energy_with_fermi_level_in_mid_gap_eV": 0.66, "growth_for_these_energies": {"favours_the_defect": "most", "chemical_potentials_from_elements_at_0_K_eV": {"P": -1.4, "Si": 0.0}, "in_equilibrium_with": ["the phases into which the crystal would decompose, in its place", "elemental Si", "solid BaSi₂ from the Materials Project", "solid Ba₂SiP₂ (structure by analogy)"]}}, "ground_state": {"method": "r²SCAN", "program": "our DFT code", "energy_above_hull_meV_per_atom": 11, "magnetic_order": "none"}, "notes_on_the_results": {"notes": ["Charges from +1 to −1 were calculated, in a supercell of 96 atoms whose images lie 12.5 Å apart. There, at one mean-value k-point, away from Γ, VASP relaxed eleven defect structures with PBEsol, and then, with r²SCAN, the best at each charge that the defect held. A relaxation stops, often at its first step in the second functional, once it is predicted to gain under 4 meV more in the first or 8 meV in the second, and that gain is counted. One that runs out of steps may have up to 50 meV left. The size correction (after Kumagai and Oba) uses a static permittivity of 30 to 45 by axis, from our DFT code's perturbation theory with r²SCAN. That functional gives this crystal a direct gap of only 0.30 eV, so the permittivity is a rough one, from a coarse k-mesh that avoids the points of high symmetry. Of three sites it is on the one that is lowest at a charge of +1, by 0.44 and 0.62 eV in PBEsol. Its other charges were started only there, and on another site its levels may differ. Of the five sites that Si has, only three were calculated.", "Aligned by the mean electrostatic potential, HSE06's valence-band top lies 0.20 eV below r²SCAN's, and its conduction-band bottom level with r²SCAN's, whose gap is 0.14 eV with the supercell's settings. Unless it is said below, a deep level stays put while those edges move, so its depth changes by that edge's shift.", "The level (+1/0) is shallow: no deeper state of its electron was found by a search that began in PBEsol, and a hydrogen-like model with a calculated band mass of 0.64 free-electron masses binds it by under 0.01 eV.", "At a charge of +1, it has 4 Si at 2.41 Å, where Si had 4 Si at 2.39 Å.", "These energies put the crystal 11 meV per atom above its competing phases of other formulas, which is within the functional's error, so it is taken as level with them, which narrows the chemical potentials' range or fixes them.", "This method can miss carriers that trap themselves on low-spin Co in its oxides, so it may miss one on Rh here, and a shallow level may in truth be deep. At a charge of −1 the extra electrons spread widely from each of the search's usual starting structures that settled in PBEsol, whose conduction band lies too low. So three distorted starting structures were relaxed again at a k-point where that band lies 0.21 eV higher. None gave a settled structure with those electrons localised in the gap. A DX centre isn't ruled out."], "on_the_method": {"known_error": "Twenty donors' levels were 0.15 eV from measured ones on average, but the seven deeper than 0.1 eV were 0.4 off and the worst 1.4; formation energies were 0.5 eV off for Schottky and Frenkel pairs, nearly all in halides, and a like calculation of neutral oxygen vacancies was 0.8 eV off."}}, "run_times": {"this_property": ["Our DFT code, r²SCAN single point (24 atoms, 24 k-points): 6 s on 4 vCPUs (AMD EPYC 9R45).", "Our DFT code, HSE06 single point with band energies, 3 runs (24 atoms, 36 k-points): from 2.4 min (bands at 5 k-points) to 3.9 min (bands at 10 k-points) on 32 vCPUs, summing to 8.8 min.", "Our DFT code, r²SCAN single point with band energies (24 atoms, 48 k-points, bands at 4 k-points): 24 s on 4 vCPUs (Intel Xeon Platinum 8375C).", "Our DFT code, r²SCAN DFPT permittivity and Born charges with their ground state (24 atoms, 36 k-points): 35 min on 4 vCPUs (Intel Xeon).", "Our DFT code, r²SCAN DFPT Γ-point phonons with their ground state (24 atoms, 36 k-points): 3.8 min on one H100 GPU.", "pydefect, finite-size charge corrections, 10 runs: 2 to 4 s each on 4 vCPUs, summing to 26 s.", "Its runs, timed or not, include those on the perfect crystal, and any on an element, but not those behind its hull of competing phases."]}}